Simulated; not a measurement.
{"formula": "RbLiHfS3", "space_group": "Cmcm", "property": "point defect", "of": {"defect": "Hf vacancy"}, "method": {"name": "HSE06 supercell at one k-point, with the atoms held where r²SCAN left them after a search in PBEsol, and corrected for its size", "program": "VASP 6.6.1, with our DFT code for the band gap and the permittivities, and pydefect 0.10.1 for the correction"}, "notes": ["Charges from +4 to −4 were calculated, in a supercell of 60 atoms whose images lie 10.0 Å apart. There, at one mean-value k-point, away from Γ, VASP relaxed 58 defect structures with PBEsol, and then, with r²SCAN, the best at each charge that the defect held. A relaxation stops, often at its first step in the second functional, once it is predicted to gain under 4 meV more in the first or 8 meV in the second, and that gain is counted. One that runs out of steps may have up to 50 meV left. The size correction (after Kumagai and Oba) uses a static permittivity of 7 to 42 by axis.", "The remaining notes are on the crystal's structure and ground state.", "The gap in r²SCAN is typically 20 to 30% too narrow, by our tests."], "caution": "Some of these results are doubtful; see the notes after them.", "structure": {"cell": {"a": 3.789, "b": 14.504, "c": 9.967}, "sites": [["Rb", "4c", 0, 0.2624, 0.25], ["Li", "4c", 0, 0.5432, 0.25], ["Hf", "4a", 0, 0, 0], ["S", "4c", 0, 0.9517, 0.25], ["S", "8f", 0, 0.3837, 0.5433]], "relaxed_in": "r²SCAN", "starting_structure": "a calculated one, made by putting other elements into a structure from the Materials Project or the Crystallography Open Database and relaxing it with the learned potential PET-OMat"}, "values": {"stable_charges": null, "transition_levels": null}, "ground_state": {"method": "r²SCAN", "program": "our DFT code", "energy_above_hull_meV_per_atom": 6, "magnetic_order": "none"}, "notes_on_the_results": {"notes": ["VASP then ran HSE06 on ten of the defect's structures and on the perfect cell, with the atoms held. Those are the states that were stable in r²SCAN or might become so, and the hybrid hasn't tested any other charge. The valence-band top is the perfect cell's highest level, moved by r²SCAN's step from its k-point to the true top, and the gap of 2.5 eV is HSE06's by our DFT code. These values leave out spin–orbit coupling, which narrows the ground state's gap by 0.02 eV.", "Its levels in HSE06 aren't settled, since not every run finished soundly.", "Counting from the valence-band top, the study from r²SCAN's energies, in the same gap, has (+2/0) at 0.68 eV; (0/−4) at 1.41 eV.", "These further numbers aren't settled. By HSE06's own states, at +4, +3, +2, +1, 0, −1, −2, −3 and −4, (+2/0) lies 0.78 eV above the valence-band top, the metastable (−3/−4) lies 1.05 eV above the valence-band top and (0/−4) lies 1.02 eV below the conduction-band bottom.", "Another form of this crystal is 2 meV per atom lower, so this one may be unstable to a distortion that this supercell can't hold."], "on_the_method": {"known_error": "This sort of defect wasn't checked systematically, but donors' levels deeper than 0.1 eV were 0.3 eV from measured ones on average, and anion vacancies' 0.5 eV."}}, "run_times": {"this_property": ["Our DFT code, r²SCAN single point (12 atoms, 48 k-points): 9 s on 4 vCPUs (AMD EPYC).", "Our DFT code, HSE06 single point with band energies (12 atoms, 48 k-points, bands at 3 k-points): 77 s on 16 vCPUs (AMD EPYC).", "Our DFT code, r²SCAN single point with band energies (12 atoms, 80 k-points, bands at 4 k-points): 11 s on 4 vCPUs (AMD EPYC).", "Our DFT code, r²SCAN DFPT Γ-point phonons, permittivity and Born charges with their ground state (12 atoms, 81 k-points, 375-point k-mesh for the density and further k-points of its own for the field's response): 87 s on 16 vCPUs (AMD EPYC).", "pydefect, finite-size charge corrections, 74 runs: 2 to 4 s each on 4 vCPUs, summing to 2.8 min.", "Its runs, timed or not, include those on the perfect crystal, and the semilocal search for the defect's structures."]}}